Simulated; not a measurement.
{"material": "amorphous Ni₅₀Al₂₉B₁₂Si₉", "nominal_atomic_percent": {"Al": 29.0, "B": 12.0, "Ni": 50.0, "Si": 9.0}, "how_its_cells_were_made": "The learned potential PET-MAD-S 1.6 cooled 6 melts of about 100 atoms (starting temperature 2300 to 2900 K) at 64 to 80 K/ps, with its pressure corrected to DFT's, to 45% of their starting temperature, and then to 300 K in a few ps. VASP, in r²SCAN at one k-point, without spin, then relaxed each glass's atoms and volume at 0 K. So fast a quench leaves more disorder than a real glass has, and the composition may really crystallise or unmix.", "cell": "Number 1 of 6. One cell's values scatter about the glass's.", "atoms_in_the_cell": {"Al": 28, "B": 12, "Ni": 49, "Si": 9}, "structure": {"method": "A learned potential's quench, relaxed in r²SCAN by VASP.", "cubic_cell_side_angstrom": 10.329, "positions_angstrom": {"Al": [[8.4, 3.17, 3.15], [4.32, 8.88, 0.5], [8.72, 1.86, 8.9], [6.37, 8.69, 6.69], [9.95, 9.01, 0.25], [3.64, 7.94, 8.28], [4.12, 3.07, 7.0], [6.19, 4.64, 3.1], [4.3, 6.17, 2.08], [9.82, 5.47, 0.76], [9.89, 5.59, 3.92], [7.79, 2.5, 6.0], [6.1, 1.67, 3.63], [9.28, 0.76, 4.6], [3.26, 5.65, 6.62], [8.29, 7.57, 2.47], [6.35, 7.76, 9.29], [4.41, 2.7, 1.02], [2.0, 5.27, 9.13], [3.37, 3.51, 3.69], [1.04, 7.91, 8.16], [9.33, 4.43, 7.09], [0.99, 10.04, 6.34], [2.23, 6.94, 3.65], [10.25, 8.39, 4.46], [2.12, 7.05, 0.76], [1.69, 9.43, 2.03], [3.51, 0.84, 2.96]], "B": [[7.54, 5.88, 0.91], [0.95, 3.43, 3.46], [3.36, 10.3, 8.73], [7.02, 0.43, 5.58], [0.74, 1.88, 8.72], [4.53, 0.86, 7.2], [7.81, 4.28, 1.28], [5.64, 1.46, 5.84], [1.1, 5.81, 7.14], [1.89, 0.73, 9.34], [6.08, 5.33, 9.03], [1.09, 3.82, 0.62]], "Ni": [[9.99, 6.13, 8.68], [9.9, 3.25, 4.89], [2.27, 2.79, 9.66], [5.4, 0.43, 1.72], [9.66, 9.69, 2.59], [4.12, 5.56, 4.32], [4.4, 1.73, 9.06], [4.33, 6.49, 10.0], [10.2, 1.98, 6.96], [7.51, 9.4, 0.97], [8.6, 10.29, 6.73], [7.78, 9.82, 8.92], [7.68, 6.36, 7.46], [6.21, 7.05, 3.87], [2.39, 1.38, 7.49], [0.25, 7.32, 2.23], [5.24, 6.37, 7.67], [10.29, 1.81, 2.74], [5.46, 3.42, 5.09], [2.02, 9.14, 9.86], [1.63, 4.83, 4.99], [7.72, 9.15, 4.57], [0.04, 10.24, 8.52], [3.53, 9.61, 6.73], [3.08, 4.65, 0.77], [4.38, 7.61, 5.59], [6.51, 4.1, 7.33], [2.05, 2.65, 1.9], [7.84, 4.76, 4.99], [8.43, 7.3, 10.24], [1.37, 5.04, 2.37], [9.31, 3.05, 0.83], [4.1, 8.46, 2.88], [1.68, 3.83, 7.3], [6.5, 1.46, 7.74], [1.41, 0.53, 4.09], [9.92, 6.74, 6.26], [1.85, 7.62, 5.97], [5.85, 4.75, 0.69], [0.51, 1.03, 0.45], [4.3, 4.29, 8.94], [5.28, 9.81, 8.59], [6.2, 7.25, 1.33], [7.95, 4.7, 9.49], [0.04, 3.69, 9.18], [6.86, 2.49, 1.41], [5.27, 9.93, 4.67], [3.09, 0.69, 0.63], [3.65, 1.41, 5.27]], "Si": [[8.63, 0.96, 1.36], [2.93, 9.25, 4.63], [5.87, 5.66, 5.7], [6.25, 3.12, 9.39], [6.3, 9.08, 2.83], [1.63, 2.45, 5.48], [6.39, 0.78, 10.11], [8.9, 8.16, 8.01], [7.99, 7.04, 5.26]]}}, "density": {"method": "The volume that VASP's r²SCAN gave after the learned potential's quench.", "known_error": "Against 31 measured amorphous metals it was 3% high on average, and its root-mean-square error in a change was 9%.", "g_per_cm3": 6.05}, "resistivity": {"method": "Calculated by the Kubo–Greenwood formula, in r²SCAN without spin, by our plane-wave PAW DFT code, at 500 eV on a shifted 3×3×3 mesh. The formula's delta function is broadened to a half-width of 0.1 eV at 1/e of its height. The conductivity is averaged over the axes. The structure is VASP's relaxed one, with no thermal motion, so the temperature enters only by the Fermi function. Spin–orbit coupling, localisation beyond the cell, and a real sample's impurities, voids and surfaces are left out.", "known_error": "It narrowly missed our bar on 93 measured amorphous metals with under 40% of Mn, Fe and Co. It was about 10% low on average, and the root-mean-square error of the logarithm was 26% (32% among films), against 53% for one constant. By a split made afterwards, the 71 that are based on transition metals give 21% against 28%, with 83% of clearly different pairs in the right order, where our bar is 85%. All ten that measure over 300 µΩ cm came out at 0.4 to 0.7 of that. Only one of the 93 held nitrogen, and none was a boride or phosphide of an early transition metal.", "cautions": ["Some of these results are doubtful; see the notes after them."], "at_300_k_microohm_cm": 167.0, "at_other_broadenings_microohm_cm": {"0.05 eV": 200.0, "0.2 eV": 160.0, "0.4 eV": 165.0}, "notes_on_the_results": {"cautions": ["In this cell, the program found no broadening at which the conductivity is level at 300 K.", "Among the checked alloys that were calculated at 100 to 200 µΩ cm, one constant did as well as this method (22%), so a small difference from another such alloy may not be real."]}}, "density_of_states": {"method": "Our sums over the same levels, in r²SCAN without spin, by our plane-wave PAW DFT code, each broadened by exp(−x²/s²) with s = 0.15 eV, and counting both spins.", "known_error": "It wasn't checked against measurements. A measured Sommerfeld coefficient is larger than the bare one, by the electrons' coupling to vibrations and spins.", "at_the_fermi_level_per_ev_and_atom": 0.34}, "run_times": ["r²SCAN ground state and Kubo–Greenwood sums in our DFT code (98 atoms): 123 s on 16 vCPUs (AMD EPYC)."]}